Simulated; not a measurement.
{"formula": "In4Sn5", "space_group": "C2/m", "property": "orbital make-up of the electronic states", "method": {"name": "r²SCAN, with Löwdin's projections of the states", "program": "our DFT code", "known_error": "In our tests on 61 crystals, our DFT code and VASP agreed within 0.05 eV on a centre and 1 point on a share nine times in ten, but another choice of orbitals often changes a share by 10 to 60% of itself, and typically moves a centre by 0.1 eV, or by 0.3 for an early metal's d and 0.7 for a metal's p."}, "notes": ["Our DFT code projects the states on free atoms' orbitals, made orthogonal by Löwdin's method, and our own script averages over energy, so counts and shares are approximate.", "A shell's centre is the mean energy of the middle 80% of its filled states, over all its element's atoms, and its marks are the means around their 10% and 90% points. Its count includes its share of the bonds, so a formally empty shell has one too.", "Energies are from the Fermi level, and states are counted down to −17 eV. A shell may have gaps between its marks, so its centre is a mean and needn't be a level. Weight in a distant band can pull a mark far out, and the centre too.", "Densities of states are of both spins, and are converged to about 5%, except beside narrow peaks and in dips. Those at the Fermi level are averaged over about 0.1 eV, so beside a steep edge they take in its tail.", "The rest of the states lies in shells that aren't named, such as most elements' outer s, or in no orbital, as between the atoms.", "These states are calculated without spin–orbit coupling, which would split In 5p and Sn 5p.", "The remaining notes are on the crystal's structure and ground state.", "r²SCAN puts grey tin, the reference for Sn, about 0.1 eV per atom too far below white tin, the metal (against the real difference in Mehl et al., arXiv:2010.07168). So a metal's formation energy can be about 0.1 eV too high for each Sn atom, as our fit to measured intermetallics also finds, with a wide scatter. That changes its energy above the hull only where elemental Sn is a competing phase."], "caution": "The crystal's structure or ground state is in some doubt; see the notes after the results.", "values": {"filled_shells": {"In 5s": {"electrons_per_atom": 1.3, "centre_eV": -4.91, "lower_mark_eV": -8.6, "upper_mark_eV": -1.4}, "In 5p": {"electrons_per_atom": 1.8, "centre_eV": -3.59, "lower_mark_eV": -8.7, "upper_mark_eV": -0.6}, "Sn 5s": {"electrons_per_atom": 1.5, "centre_eV": -6.8, "lower_mark_eV": -9.9, "upper_mark_eV": -2.3}, "Sn 5p": {"electrons_per_atom": 2.4, "centre_eV": -2.98, "lower_mark_eV": -7.7, "upper_mark_eV": -0.6}}, "states_at_the_fermi_level_per_eV_per_atom": 0.41, "mean_states_per_eV_per_atom_in_ranges_from_the_fermi_level": {"−1.5 to 0 eV": 0.51, "−0.3 to 0 eV": 0.37, "0 to 0.3 eV": 0.45, "0 to 1.5 eV": 0.45}, "shares_at_the_fermi_level_percent": {"Sn 5p": 46, "In 5p": 35, "In 5s": 9, "Sn 5s": 7, "the rest": 2}, "states_at_the_fermi_level_per_eV_per_atom_of_its_element": {"In 5s": 0.088, "In 5p": 0.32, "Sn 5s": 0.055, "Sn 5p": 0.34}}, "structure": {"cell": {"a": 9.802, "b": 5.491, "c": 9.091, "beta": 89.99}, "sites": [["In", "4i", -0.0004, 0, 0.6688], ["In", "4i", 0.334, 0, 0.6647], ["Sn", "2a", 0, 0, 0], ["Sn", "4i", 0.3329, 0, 0.3308], ["Sn", "4i", 0.3334, 0, 0.0055]], "relaxed_in": "r²SCAN", "starting_structure": "a calculated one from the Alexandria database"}, "ground_state": {"method": "r²SCAN", "program": "our DFT code", "energy_above_hull_meV_per_atom": 70, "magnetic_order": "none"}, "notes_on_the_results": {"notes": ["Within 1.5 eV of the Fermi level the density of states, per eV and atom and averaged over about 0.1 eV, is highest (0.60) at −0.60 eV. Within 1.5 eV of the Fermi level it is lowest (0.36) at −0.10 eV.", "The remaining notes are on the crystal's structure and ground state.", "The crystal's relaxation moved far from the starting structure."]}, "run_times": {"this_property": ["Our DFT code, r²SCAN single point with density of states (9 atoms, 256 k-points, 1,568-point k-mesh for the density of states): 41 s on 16 vCPUs (AMD EPYC)."]}}